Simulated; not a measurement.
{"formula": "Li2Mg[B6O7(OH)6]2·2H2O", "space_group": "P-1", "property": "orbital make-up of the electronic states", "method": {"name": "r²SCAN+rVV10, with Löwdin's projections of the states", "program": "our DFT code", "known_error": "In our tests on 61 crystals, our DFT code and VASP agreed within 0.05 eV on a centre and 1 point on a share nine times in ten, but another choice of orbitals often changes a share by 10 to 60% of itself, and typically moves a centre by 0.1 eV, or by 0.3 for an early metal's d and 0.7 for a metal's p."}, "notes": ["Our DFT code projects the states on free atoms' orbitals, made orthogonal by Löwdin's method, and our own script averages over energy, so counts and shares are approximate.", "A shell's centre is the mean energy of the middle 80% of its filled states, over all its element's atoms, and its marks are the means around their 10% and 90% points. Its count includes its share of the bonds, so a formally empty shell has one too.", "What a shell has below the lowest energy that is counted, as in the 2s bands of N, O and F, is left out, so its count can be short.", "Energies are from the valence-band top, and states are counted down to −12 eV. A shell may have gaps between its marks, so its centre is a mean and needn't be a level. Weight in a distant band can pull a mark far out, and the centre too.", "The shares of the highest filled and the lowest empty state are means over any states that are degenerate with them. Those within 0.3 eV can differ, since a flatter band nearby can outweigh that state.", "The remaining notes are on the crystal's structure and ground state.", "The gap in r²SCAN+rVV10 is typically 20 to 30% too narrow, by our tests."], "caution": "Some of these results are doubtful; see the notes after them.", "values": {"filled_shells": {"H 1s": {"electrons_per_atom": 0.4, "centre_eV": -6.01, "lower_mark_eV": -7.7, "upper_mark_eV": -3.3}, "B 2p": {"electrons_per_atom": 1.1, "centre_eV": -4.91, "lower_mark_eV": -7.4, "upper_mark_eV": -2.3}, "O 2p": {"electrons_per_atom": 5.0, "centre_eV": -2.99, "lower_mark_eV": -7.2, "upper_mark_eV": -0.4}}, "shares_within_0.3_eV_of_the_valence_band_top_percent": {"O 2p": 98, "the rest": 1}, "shares_within_0.3_eV_of_the_conduction_band_bottom_percent": {"H 1s": 23, "B 2p": 4, "O 2p": 4, "the rest": 70}, "shares_of_the_highest_filled_state_percent": {"O 2p": 99, "the rest": 1}, "shares_of_the_lowest_empty_state_percent": {"H 1s": 23, "B 2p": 2, "O 2p": 2, "the rest": 73}}, "structure": {"cell": {"a": 6.881, "b": 9.044, "c": 9.25, "alpha": 70.53, "beta": 87.92, "gamma": 68.82}, "sites": [["Li", "2i", 0.2627, 0.7404, 0.7867], ["Mg", "1a", 0, 0, 0], ["H", "2i", 0.0667, 0.0259, 0.2689], ["H", "2i", 0.1015, 0.2674, 0.1705], ["H", "2i", 0.3025, 0.0474, 0.4324], ["H", "2i", 0.3397, 0.7643, 0.1585], ["H", "2i", 0.3456, 0.0281, 0.0567], ["H", "2i", 0.3588, 0.3806, 0.1638], ["H", "2i", 0.4138, 0.3445, 0.0132], ["H", "2i", 0.4964, 0.56, 0.6138], ["B", "2i", 0.0444, 0.502, 0.8255], ["B", "2i", 0.1094, 0.1133, 0.6531], ["B", "2i", 0.1379, 0.6524, 0.255], ["B", "2i", 0.2223, 0.6894, 0.4946], ["B", "2i", 0.2534, 0.2143, 0.8424], ["B", "2i", 0.4874, 0.0558, 0.6899], ["O", "2i", 0.0338, 0.8144, 0.4821], ["O", "2i", 0.0374, 0.6454, 0.8516], ["O", "2i", 0.0642, 0.9736, 0.7706], ["O", "2i", 0.0852, 0.2468, 0.7245], ["O", "2i", 0.1335, 0.5065, 0.2248], ["O", "2i", 0.2095, 0.7616, 0.125], ["O", "2i", 0.2184, 0.1009, 0.9879], ["O", "2i", 0.2355, 0.3747, 0.8526], ["O", "2i", 0.272, 0.6022, 0.3935], ["O", "2i", 0.3099, 0.0193, 0.3377], ["O", "2i", 0.3232, 0.0536, 0.6144], ["O", "2i", 0.3646, 0.6512, 0.6142], ["O", "2i", 0.4595, 0.1333, 0.7981], ["O", "2i", 0.4705, 0.3112, 0.119]], "relaxed_in": "r²SCAN+rVV10", "starting_structure": "a calculated one from the Materials Project"}, "ground_state": {"method": "r²SCAN+rVV10", "program": "our DFT code", "energy_above_hull_meV_per_atom": 0, "magnetic_order": "none"}, "notes_on_the_results": {"notes": ["The rest of the states lies in shells that aren't named, such as most elements' outer s, or in no orbital, as between the atoms. At the conduction-band bottom it is so large that the named shells are a poor description. Most metals' empty p shells aren't projected on, so their neighbours' counts and shares take in part of that weight."]}, "run_times": {"this_property": ["Our DFT code, r²SCAN+rVV10 single point with density of states (59 atoms, 48 k-points, 441-point k-mesh for the density of states): 2.4 min on 16 vCPUs (AMD EPYC)."]}}